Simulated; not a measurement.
{"formula": "TiTaP2", "space_group": "P-3m1", "property": "relaxed structure and formation energy", "method": {"name": "r²SCAN", "program": "dft", "known_error": "On compounds other than oxides and halides in our tests, it missed measured formation enthalpies by 0.06 eV per atom and volumes by 1.6% on average. Its competing phases and elements may have used any of our builds. Put on one zero, their energies agreed within 0.13 meV per atom in nine of ten, but about one magnetic run in fifty ended in another state."}, "notes": ["A learned potential took the relaxation's first steps, and DFT finished it. No distortion of lower symmetry was looked for, except any that an order of spins or orbitals brings, so the crystal may be unstable against one.", "The values with spin–orbit coupling rest on a further run, with no atom moved. All the others leave it out.", "The hull is built from a list of measured and predicted phases of these elements, in the same method. Most of those were relaxed by a learned potential and then loosely by DFT, which in a few left the potential's cell as it was.", "In our tests the cohesive energies of 22 transition metals missed by 0.4 eV per atom on average, and a compound carries its elements' errors in proportion.", "The states at the Fermi level are averaged over about 0.1 eV.", "The formation energy is relative to ω-Ti (lower in r²SCAN than its usual form), bcc Ta and black P (measured enthalpies usually start from red P or else from white P, which lies higher).", "Our list of phases has no other structure of this formula, so none was compared."], "values": {"formation_energy_eV_per_atom": -1.065, "energy_above_hull_meV_per_atom": 106, "cohesive_energy_eV_per_atom": 5.92, "band_gap_eV": 0.0, "states_at_fermi_level_per_eV_per_atom": 0.67, "unenhanced_sommerfeld_coefficient_mJ_per_K2_per_mol_of_atoms": 1.58, "density_g_per_cm3": 7.67, "volume_Å3_per_atom": 15.74, "magnetic_order": "none", "formation_energy_with_spin_orbit_eV_per_atom": -1.063, "band_gap_with_spin_orbit_eV": 0.0, "states_at_fermi_level_with_spin_orbit_per_eV_per_atom": 0.68, "dimensions_of_bonding": 3, "is_polar": false, "nearest_neighbours_Å": {"Ti–P": 2.5, "Ta–P": 2.53}, "neighbours": {"Ti": "6 P at 2.50 Å, 2 Ta at 3.18 Å and 6 Ti at 3.38 Å [TiP₆ octahedron, angles 85 to 95°]", "Ta": "6 P at 2.53 Å, 2 Ti at 3.18 Å and 6 Ta at 3.38 Å [TaP₆ octahedron, angles 84 to 96°]", "P": "3 Ti at 2.50 Å and 3 Ta at 2.53 Å"}, "lowest_mixture_of_other_formulas": [{"formula": "TaP", "space_group": "I4_1md", "share_of_atoms": 0.5, "formation_energy_eV_per_atom": -1.028, "structure_is_from": "the Materials Project"}, {"formula": "TiP", "space_group": "P6_3/mmc", "share_of_atoms": 0.5, "formation_energy_eV_per_atom": -1.314, "structure_is_from": "the Materials Project"}], "energy_above_that_mixture_meV_per_atom": 106}, "structure": {"cell": {"a": 3.383, "c": 6.354}, "sites": [["Ti", "1a", 0, 0, 0], ["Ta", "1b", 0, 0, 0.5], ["P", "2d", "1/3", "2/3", 0.2461]], "relaxed_in": "r²SCAN", "before_relaxation": {"source": "a calculated one from the Alexandria database", "space_group": "P-3m1", "cell": {"a": 3.349, "c": 6.489}, "sites": [["Ti", "1a", 0, 0, 0], ["Ta", "1b", 0, 0, 0.5], ["P", "2d", "1/3", "2/3", 0.2455]]}}, "notes_on_the_results": {"notes": ["Through its 6 P, Ti shares faces with 2 Ta, edges with 6 Ti, and corners with 12 Ta. Through its 6 P, Ta shares faces with 2 Ti, edges with 6 Ta, and corners with 12 Ti.", "No lower state came from starting with parallel or opposed spins."]}, "run_times": {"relaxation_and_ground_state": ["The learned potential PET-MAD, first guess at the structure, which DFT may not use (4 atoms): 19 s on 4 vCPUs (Intel Xeon).", "r²SCAN single point, 8 runs: from 4 s (4 atoms, 576 k-points, light settings) to 24 s (8 atoms, 288 k-points, spin-polarised, light settings) on 4 vCPUs, summing to 74 s.", "r²SCAN relaxation (4 atoms, 726 k-points, 7 steps): 9 s on 4 vCPUs (AMD EPYC).", "r²SCAN relaxation (4 atoms, 4,400 k-points, 5 steps): 13 s on 16 vCPUs (Intel Xeon).", "r²SCAN single point with band energies (4 atoms, 864 k-points, bands at 401 k-points): 8 s on 4 vCPUs (AMD EPYC).", "r²SCAN single point with density of states (4 atoms, 2,601 k-points): 12 s on 4 vCPUs (AMD EPYC).", "r²SCAN+SOC single point with density of states (4 atoms, 2,601 k-points): 9 s on 16 vCPUs (AMD EPYC).", "Together these used 14 vCPU-minutes."]}}